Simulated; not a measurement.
{"formula": "TlHg3Sb2Br3", "space_group": "Pbcm", "property": "relaxed structure and formation energy", "method": {"name": "r²SCAN+rVV10", "program": "our DFT code"}, "notes": ["A learned potential took the relaxation's first steps, and DFT finished it. No distortion of lower symmetry was looked for, except any that an order of spins or orbitals brings, so the crystal may be unstable against one.", "The values with spin–orbit coupling rest on a further run, with no atom moved. All the others leave it out. In our tests on six compounds, our DFT code and VASP differed by 0.01 eV per atom on average in the coupling's effect on the formation energy.", "The hull is built from a list of measured and predicted phases of these elements, in the same method. Most of those were relaxed by a learned potential and then loosely by DFT, which in a few left the potential's cell as it was.", "Without spin–orbit coupling, which lowers free atoms of Tl, Pb, Bi and Po, the cohesive energy is too high.", "A label such as Hg1 counts that element's sites, in the structure's order.", "Our list of phases has no other structure of this formula, so none was compared.", "Without spin–orbit coupling, the gap in r²SCAN+rVV10 of a halide of Tl or Pb is typically about 10% too narrow."], "structure": {"cell": {"a": 6.626, "b": 13.177, "c": 13.145}, "sites": [["Tl", "4d", 0.0088, 0.2465, 0.25], ["Hg", "4a", 0, 0, 0], ["Hg", "4c", 0.4625, 0.25, 0], ["Hg", "4d", 0.4612, 0.4866, 0.25], ["Sb", "8e", 0.3704, 0.0597, 0.5563], ["Br", "4c", 0.8987, 0.25, 0], ["Br", "4d", 0.1023, 0.9954, 0.25], ["Br", "4d", 0.4625, 0.7057, 0.25]], "relaxed_in": "r²SCAN+rVV10", "before_relaxation": {"source": "a measured one from the Crystallography Open Database", "space_group": "Pbcm", "cell": {"a": 6.61, "b": 13.112, "c": 13.071}, "sites": [["Tl", "4d", 0.0103, 0.2435, 0.25], ["Hg", "4a", 0, 0, 0], ["Hg", "4c", 0.4604, 0.25, 0], ["Hg", "4d", 0.4567, 0.4823, 0.25], ["Sb", "8e", 0.3687, 0.0599, 0.5552], ["Br", "4c", 0.8952, 0.25, 0], ["Br", "4d", 0.1068, 0.9911, 0.25], ["Br", "4d", 0.4654, 0.7032, 0.25]]}}, "values": {"formation_energy_eV_per_atom": -0.456, "energy_above_hull_meV_per_atom": 0, "cohesive_energy_eV_per_atom": 2.08, "band_gap_eV": 1.14, "gap_is_direct": false, "least_direct_gap_eV": 1.27, "density_g_per_cm3": 7.46, "volume_Å3_per_atom": 31.88, "magnetic_order": "none", "formation_energy_with_spin_orbit_eV_per_atom": -0.441, "band_gap_with_spin_orbit_eV": 1.19, "least_direct_gap_with_spin_orbit_eV": 1.32, "dimensions_of_bonding": 3, "is_polar": false, "nearest_neighbours_Å": {"Hg–Sb": 2.68, "Hg–Br": 2.89, "Tl–Br": 3.17}, "neighbours": {"Tl": "6 Br at 3.17 to 3.54 Å [TlBr₆ octahedron, uneven bonds, angles 71 to 111°]", "Hg1": "2 Sb at 2.68 Å (180° apart) and 4 Br at 3.36 Å", "Hg2": "2 Sb at 2.68 Å and 3 Br (1 at 2.89 and 2 at 3.37 Å) [HgBr₃, flat, with angles of 82 and 163°; 1 more Br at 3.74 Å]", "Hg3": "2 Sb at 2.69 Å and 2 Br at 2.89 Å [HgSb₂Br₂, with angles of 88, 103 and 143°; 2 more Br at 3.74 Å]", "Sb": "3 Hg (2 at 2.68 and 1 at 2.69 Å) and 1 Sb at 2.76 Å", "Br1, Br2 and Br3": "3 Hg (1 at 2.89 and 2 at 3.36 to 3.37 Å) and 2 Tl at 3.17 to 3.54 Å"}, "lowest_mixture_of_other_formulas": [{"formula": "Hg6Sb5Br7", "space_group": "Pa-3", "share_of_atoms": 0.571, "formation_energy_eV_per_atom": -0.402, "structure_is_from": "the Materials Project"}, {"formula": "TlBr", "space_group": "Pm-3m", "share_of_atoms": 0.222, "formation_energy_eV_per_atom": -0.954, "structure_is_from": "the Materials Project"}, {"formula": "Hg", "share_of_atoms": 0.143}, {"formula": "Sb", "share_of_atoms": 0.064}], "energy_above_that_mixture_meV_per_atom": -14}, "measured": ["Measured at an unlisted temperature: a = 6.610 Å, b = 13.112 Å and c = 13.071 Å (Beck and Neisel, Zeitschrift für anorganische und allgemeine Chemie 627, 2016, 2001; COD 1534981). The relaxed volume is 1.3% larger. In the measured cell, the relaxed fractional coordinates put every atom within 0.07 Å of its measured place.", "Measured: volume 31.47 Å³/atom (diffraction)."], "notes_on_the_results": {"notes": ["Through its 6 Br, Tl shares edges with 7 Hg, and corners with 6 Tl (Tl–Br–Tl 155 to 162°) and 4 Hg. Through its 4 Br, Hg1 shares edges with 4 Tl, and corners with 8 Hg (Hg–Br–Hg 102 to 157°). Through its 3 Br, Hg2 shares edges with 2 Tl, and corners with 2 Tl and 6 Hg (Hg–Br–Hg 100 to 154°). Through its 2 Br, Hg3 shares an edge with 1 Tl, and corners with 2 Tl and 4 Hg (Hg–Br–Hg 100 to 102°). That count leaves out Sb.", "The formation energy is relative to hcp Tl, solid Hg, rhombohedral Sb and solid Br₂.", "The relaxed crystal is itself among the listed phases, one from the Materials Project, and the Materials Project or the COD lists a sample in its space group.", "No moments survive from a start with parallel spins.", "The band gap is indirect, from Γ to a point near k = (0.22, 0, 0). At their nearest, the two edges' k-points lie 0.21 Å⁻¹ apart. The least direct gap lies at a point near k = (0.2, 0, 0). Here k is in the reciprocal axes of the conventional cell."], "on_the_method": {"known_error": "On compounds with a large volume per atom in our tests, it missed measured formation enthalpies by 0.06 eV per atom and volumes by 1.7% on average. Its competing phases and elements may have used any of our builds. Put on one zero, their energies agreed within 0.13 meV per atom in nine of ten, but about one magnetic run in fifty ended in another state."}}, "run_times": {"relaxation_and_ground_state": ["The learned potential PET-MAD, first guess at the structure, which DFT may not use (36 atoms): 16 s on 4 vCPUs (AMD EPYC).", "Our DFT code, r²SCAN+rVV10 single point, 2 runs (36 atoms): 17 s (12 k-points) and 24 s (8 k-points, spin-polarised) on 16 vCPUs (AMD EPYC).", "Our DFT code, r²SCAN+rVV10 relaxation, 2 runs (36 atoms): 32 s (8 k-points, 7 steps) and 35 s (32 k-points, 4 steps) on 16 vCPUs (AMD EPYC).", "Our DFT code, r²SCAN+rVV10 single point with band energies, 2 runs (36 atoms, 8 k-points): 29 s (bands at 18 k-points) and 39 s (bands at 40 k-points) on 16 vCPUs (AMD EPYC).", "Our DFT code, r²SCAN+rVV10+SOC single point with band energies (36 atoms, 12 k-points, bands at 12 k-points): 75 s on 16 vCPUs (AMD EPYC).", "Together these used 68 vCPU-minutes."]}}